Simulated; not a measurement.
{"step": "MoO2(CH3)I* → MoO2I* + CH3*", "face": "Mo(321)", "about": "Part of a network of reactions for the thermal atomic layer deposition of Mo on itself. The slab was cut from the crystal at rev-vdW-DF2's lattice (a = 3.149 Å), and is 8.2 Å thick, with its lowest 45% of atoms held. It has narrow (110) terraces, between close-packed steps. In rev-vdW-DF2's tests of this slab with Cl, CO and an adatom, a finer k-mesh than the energies' moved an energy of adsorption by up to 0.02 eV (0.9%), a wider cell (where the site was the same) by 0.010 eV (0.5%), and more held layers by 0.007 eV (0.4%), where the percentages are of those energies' mean size.", "method": "Plane-wave PAW DFT in our DFT code. rev-vdW-DF2 made the structures and vibrations, from starts that learned potentials proposed, and r²SCAN+rVV10, optB88-vdW and RPBE are single points on those structures. optB88-vdW is close kin to rev-vdW-DF2, so their agreement shows little, and RPBE has no dispersion, so it binds large fragments too weakly. A star marks what is adsorbed. Each fragment is alone in its cell on a clean face, where a film that grows is crowded and rough. Energies are electronic, with no zero-point energy unless they say so. The slab is Mo66, with its lowest 30 atoms held, in a cell of 1.11 nm² by 25 Å, with a dipole correction. Its k-mesh is 2×2 shifted for structures and 3×3 for energies, which are extrapolated from a Gaussian smearing of 0.2 eV. Each energy had a search for lower electronic states. rev-vdW-DF2's also tested for a magnet, and the other methods have spin only where it found one. Wavenumbers are with the slab held still, so by the reduced mass the stretch of a bond to one of its atoms is too low, by up to about half where that atom is much the lighter. Reactants and products are each at their lowest found, and apart, from runs that aren't among those timed here. Atoms count as bonded within 1.22 times the sum of their covalent radii plus 0.1 Å, and hollows of different stacking aren't told apart.", "search": "The learned potential PET-MAD began 18 scans and 40 guesses with the bonds half made, and refined the lowest, which it also tried at 24 other places. Another learned potential climbed from 32 copies of the lowest tops. DFT tried 1 of the lowest paths, and a lower one may exist. Moves between sites and conformers are taken to be faster than the step. One calculator jumped between all these structures, which is the likely cause of any warning on its trajectory's energy.", "known_errors": ["Against 15 barriers of small molecules on Ru, Rh, Ir and NiAl, derived from measurements (three are those of functionals that match molecular beams, one of them RPBE), the mean absolute error was 0.41 eV (46% of the mean size) in rev-vdW-DF2, 0.50 (55%) in r²SCAN+rVV10, 0.35 (39%) in optB88-vdW and 0.16 (18%) in RPBE. On average rev-vdW-DF2 put the 7 from the gas 0.56 eV (77%) too low, the 5 splittings on the surface 0.29 eV (31%) too low and the 3 recombinations 0.28 eV (22%) too high. In rev-vdW-DF2, 29 differences between them of over 0.2 eV (0.87 on average) were 58% off, and 86% had the right sign. So rev-vdW-DF2 missed our pass mark (0.2 eV and 25%, with differences under 50% off and 85% right in sign). RPBE met it. Trends between faces are barely tested. No measured case had a halogen, a precursor or a large ligand, or was on Mo or a silicide.", "In all 26 whole reactions that were checked against tabulated enthalpies (of metal halides, carbonyls and RuO₄), all four methods put the way from the gaseous precursor to the film too far uphill, by a mean 1.6 to 1.9 eV a molecule (47% to 57% of the mean size). Their spread doesn't show this error, and how it's shared among the steps is unknown.", "A random 162 steps were searched again on PET-MAD alone, about three times as hard and from another seed. In rev-vdW-DF2 its top was over 0.1 eV lower (about 14% of a typical barrier) in 24, and that much higher in 11. Only 10 of the lower ones were converged saddles that lead to the products, and those were at most 0.5 eV lower.", "As a test of the program alone, VASP made r²SCAN+rVV10 single points on the same structures for 1099 steps of smaller fragments without spin. Its barriers differed from our DFT code's by a mean 0.004 eV (0.6% of their mean size), and by at most 0.03."], "outcome": "On the lowest proposed path DFT couldn't converge this step's saddle, so the barrier is only an estimate, which may be too high or too low. The top is no stationary point: DFT relaxed it with its reacting coordinates held where PET-MAD's path was highest, and with springs on any other bond within the adsorbate that was about to part. ", "reaction_energy_eV": {"rev-vdW-DF2": -0.26, "r²SCAN+rVV10": -0.35, "optB88-vdW": -0.25, "RPBE": -0.33, "range": "0.10 eV, 34% of their mean size (0.10 eV without RPBE)", "signs": "agree"}, "in_rev-vdW-DF2": {"apart": {"MoO2(CH3)I*": "Mo to 6 Mo; C to 1 Mo; H to 1 Mo; I to 2 Mo; O to 2 Mo; O to 3 Mo", "MoO2I*": "Mo to 5 Mo; I to 3 Mo; O to 2 Mo; O to 3 Mo", "CH3*": "C to 2 Mo"}, "at_the_top": {"bonds_to_the_slab_Å": {"Mo1–Mo(s)": [2.48, 2.67, 2.73, 2.93, 3.06, 3.1], "C2–Mo(s)": [2.23], "I6–Mo(s)": [2.86, 2.91, 3.01], "O7–Mo(s)": [1.99, 2.12], "O8–Mo(s)": [2.05, 2.18, 2.23]}, "own_bonds_Å": {"C2–H3": 1.1, "C2–H4": 1.13, "C2–H5": 1.12, "Mo1–I6": 3.27, "Mo1–O7": 2.08, "Mo1–O8": 2.18}, "bader_charge_e": -2.32, "bader_charges_e": {"Mo1": 0.75, "C2": -0.4, "H3": -0.0, "H4": -0.06, "H5": -0.02, "I6": -0.42, "O7": -1.07, "O8": -1.1}, "work_function_eV": {"clean": 4.45, "with_it": 4.35}, "d_band_centre_of_the_bonded_atoms_when_clean_eV": -0.18, "largest_move_of_a_slab_atom_Å": 0.19, "wavenumbers_cm-1": "186i 35 52 82 111 139 151 164 226 247 285 312 368 396 467 499 511 565 1189 1310 1326 2597 2705 2934", "structure_Å": "Mo1 0.00 0.00 0.80; C2 -0.86 2.79 1.35; H3 -0.17 3.19 2.11; H4 -1.19 1.77 1.71; H5 -1.83 3.34 1.48; I6 2.78 1.20 2.03; O7 -1.67 -0.96 1.57; O8 0.84 -2.01 0.72; Mo(s) 1.15 -1.57 -1.39; Mo(s) -0.94 0.29 -1.48; Mo(s) 0.07 2.69 -0.68; Mo(s) 2.08 0.89 -0.73; Mo(s) -1.08 -2.34 0.07; Mo(s) -2.99 -0.47 0.17; Mo(s) 3.03 3.31 0.04; Mo(s) 5.03 1.31 0.02; Mo(s) 1.11 -4.13 0.05"}}, "run_times": ["a search for a fragment's poses with the learned potential PET-MAD (74 atoms): 530 s on 16 vCPUs (AMD EPYC).", "a search for a step's saddles with the learned potential PET-MAD (74 atoms): 1,785 s on 16 vCPUs (AMD EPYC).", "rev-vdW-DF2 search for a saddle and its ends in our DFT code, with the learned potential PET-MAD choosing the steps, 2 runs (74 atoms): 572 to 729 s each on 16 vCPUs (AMD EPYC).", "rev-vdW-DF2 relaxation of a slab in our DFT code (66 atoms): 29 s on 16 vCPUs (AMD EPYC).", "rev-vdW-DF2 single point on a slab in our DFT code, with a search for lower electronic states, 3 runs (66 to 74 atoms): 16 to 711 s each on 16 vCPUs (AMD EPYC, Intel Xeon).", "r²SCAN+rVV10 single point on a slab in our DFT code, with a search for lower electronic states, 2 runs (66 to 74 atoms): 117 to 158 s each on 16 vCPUs (AMD EPYC).", "optB88-vdW single point on a slab in our DFT code, with a search for lower electronic states, 2 runs (66 to 74 atoms): 36 to 85 s each on 16 vCPUs (AMD EPYC, Intel Xeon).", "RPBE single point on a slab in our DFT code, with a search for lower electronic states, 2 runs (66 to 74 atoms): 34 to 62 s each on 16 vCPUs (AMD EPYC, Intel Xeon).", "searches for saddles and their ends with a learned potential, and not DFT (74 atoms): 43 s on one shared H100.", "rev-vdW-DF2 force constants of an adsorbate by finite differences in our DFT code, 2 runs (74 atoms): 426 to 1,638 s each on 16 vCPUs (Intel Xeon)."]}